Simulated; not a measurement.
{"what": "Decomposition of SiHBr3 in the gas", "formula": "SiHBr3", "about": "The first step by which one uncharged molecule falls into two, in the gas, which competes with atomic layer deposition. Routes of several steps, chains of radicals, reactions between molecules and those on surfaces weren't searched, and any of them can be far faster. The molecule is a precursor, a co-reactant or a possible by-product of a cycle that deposits a conductor, and may never have been made. Formulas show which atoms are joined, and no multiple bonds.", "method": {"program": "The DFT code, in Gaussian basis sets, with all electrons and scalar relativity (X2C), but for the values that are marked as in plane waves.", "search": "The learned potential OrbMol-v2 searched each species' shapes, conformers and spins. It also ranked the breaking of every bond outside a ring, and the usual eliminations, in which an atom or group moves through a ring of up to six to another that then leaves. It sought the saddles of up to six with low products. DFT followed the loss of each ligand from a metal, and what the potential found likeliest of the rest. Retro-ene steps, those that break two bonds of a ring, and most within one alkyl group weren't searched.", "structures": "The lowest few forms of each low spin, and the saddles, were relaxed in PBE0-D3(BJ), which also gave the harmonic vibrations. That used x2c-TZVPPall on C and H, and the energies' basis on other atoms.", "energies": "Single points on those structures, each with a search for lower electronic states, in x2c-TZVPPall (quadruple zeta from K on) with added diffuse functions, and with no counterpoise correction. Open shells are unrestricted, and so is a singlet where that lowers it. Each species has the spin that is lowest in ωB97M-V, which is the main method, and a saddle has the molecule's. ωB97M(2) is a double hybrid, which can fail badly for a partly filled d shell.", "CCSD(T)": "On restricted Hartree–Fock orbitals, in x2c-TZVPPall, plus MP2's change on going to x2c-QZVPPall with added diffuse functions. Hf to Hg instead have cc-pwCVTZ-PP and cc-pwCVQZ-PP, with core potentials. The valence is correlated, with any shells just under it. It isn't extrapolated to a complete basis.", "plane_waves": "Four functionals that are used on metals' surfaces are shown for comparison, and enter no rate. They are PAW single points on the same structures and spins, with 10 Å or more between periodic images, and cutoffs centred on 510 or 570 eV. RPBE has no dispersion, and optB88-vdW is close kin to rev-vdW-DF2, so their agreement shows little.", "thermal_terms": "An ideal gas of rigid rotors with unscaled harmonic vibrations, in one conformer. The entropy of modes under about 100 cm⁻¹ is damped by Grimme's formula. All the methods share these terms, and the spin–orbit shift.", "charges_and_bond_orders": "Intrinsic charges come from the DFT code's own form of intrinsic atomic orbitals, and bond orders are Wiberg–Mayer indices in similar orbitals.", "rates": "A channel with a saddle has transition-state theory's rate, with no tunnelling. One without is a rough ceiling, as no path was calculated: the equilibrium constant, times the rate at which its products would rejoin at every collision of hard spheres 5 Å across. That ceiling and kT/h cap every channel. A barrier to rejoining, a change of spin or the need to line up can make the real rate lower by powers of ten. Each is then slowed to 100 Pa of N2 by Lindemann and Hinshelwood's formula, with strong collisions and harmonic states. They're forward rates alone, and an error of 10 kJ/mol changes one 8-fold at 300 °C. The shared entropies' error can be tenfold too, and isn't in the spread."}, "check_against_measurements": "A check on 9 measured activation energies (of β-hydride elimination from alkyls of B, Al and Ga, and of the decay of SiH4, Si2H6 and GeH4) missed its marks, as only 5 gave a saddle in PBE0. With ωB97M-V added for such saddles, 9 of the same cases give one, and ωB97M-V is off by a mean of 10 kJ/mol (6.3%), and most on Si2H6, whose saddle lies under its products. Its changes between like molecules are 83% off, and too few are clear for a verdict. On 36 measured main-group bond enthalpies (nearly all to H, halogens or alkyls, and none of them to Ga or In), ωB97M-V is off by a mean of 10 kJ/mol (3.1%), and passes the marks that were set beforehand. Those had too few cases like this molecule's fastest channel to check it. Against 5 measured rates of silanes' and aluminium alkyls' eliminations at high pressure, the rates were off by a mean factor of 18.1 in ωB97M-V, 19.8 in PBE0-D3(BJ) and 86.0 in r²SCAN-D4. As free-energy barriers, in ωB97M-V, 8 differences between them of over 0.2 eV (0.68 on average) were 29% off, and 100% had the right sign. So ωB97M-V missed our pass mark (tenfold, with differences under 50% off and 85% right in sign). No transition metal's rate was checked, nor the slowing at low pressure.", "searched": {"starts_of_the_molecule": 16, "channels_ranked_by_the_learned_potential": 4, "saddles_sought": 1, "saddles_that_it_found": 1}, "channels": [{"reaction": "SiHBr3 → SiBr2 + HBr", "how": "Br and H join and leave the same Si", "products_less_the_molecule": {"enthalpy_at_298_K_kJ_per_mol": {"ωB97M-V": 209.3, "PBE0-D3(BJ)": 221.9, "r²SCAN-D4": 226.4, "ωB97M(2)": 215.9, "CCSD(T)": 216.7}, "agreement": "They agree on its sign, and span 17 kJ/mol, or 8% of ωB97M-V's.", "the_same_in_plane_waves": {"rev-vdW-DF2": 192.8, "r²SCAN+rVV10": 230.0, "optB88-vdW": 194.8, "RPBE": 177.8}, "PBE0-D3(BJ)_entropy_at_298_K_and_1_bar_J_per_mol_K": 155}, "saddle": {"notes": "It's the lowest of 16 tries with the learned potential, refined in PBE0-D3(BJ). It was followed downhill to both sides in PBE0-D3(BJ).", "over_the_molecule": {"enthalpy_at_298_K_kJ_per_mol": {"ωB97M-V": 259.6, "PBE0-D3(BJ)": 238.7, "r²SCAN-D4": 231.2, "ωB97M(2)": 264.4, "CCSD(T)": 257.7}, "agreement": "They agree on its sign, and span 33 kJ/mol, or 13% of ωB97M-V's.", "the_same_in_plane_waves": {"rev-vdW-DF2": 205.1, "r²SCAN+rVV10": 232.2, "optB88-vdW": 208.3, "RPBE": 204.0}, "PBE0-D3(BJ)_entropy_at_298_K_and_1_bar_J_per_mol_K": 15}, "in_PBE0-D3(BJ)": {"imaginary_wavenumber_cm⁻¹": 722, "breaking": [{"bond": "Si–Br", "length_Å": 2.735, "PBE0_order": 0.61}, {"bond": "Si–H", "length_Å": 1.641, "PBE0_order": 0.56}], "forming": [{"bond": "Br–H", "length_Å": 1.722, "PBE0_order": 0.37}], "atoms_Å": "Br 0.000 0.000 0.000; Si -2.385 -1.044 0.838; H -0.952 -0.444 1.365; Br -2.417 -2.974 -0.232; Br -3.824 0.309 -0.145"}}, "forward_rate_at_300_°C": {"log10_per_s_in_100_Pa_of_N2": {"ωB97M-V": -10.0, "PBE0-D3(BJ)": -8.2, "r²SCAN-D4": -7.5, "ωB97M(2)": -10.4, "CCSD(T)": -9.8}, "in_ωB97M-V": {"at_high_pressure": {"log10_per_s": -9.9, "Arrhenius_energy_kJ_per_mol": 262, "log10_of_the_prefactor_per_s": 13.9}, "log10_of_the_share_of_10_Pa_of_this_reactant_that_this_step_alone_would_split_at_equilibrium": -3.4}}}, {"reaction": "SiHBr3 → SiBr3 + H", "how": "a covalent bond breaks", "products_less_the_molecule": {"enthalpy_at_298_K_kJ_per_mol": {"ωB97M-V": 371.3, "PBE0-D3(BJ)": 347.8, "r²SCAN-D4": 347.3, "ωB97M(2)": 372.3, "CCSD(T)": 372.8}, "agreement": "They agree on its sign, and span 25 kJ/mol, or 7% of ωB97M-V's.", "the_same_in_plane_waves": {"rev-vdW-DF2": 350.3, "r²SCAN+rVV10": 347.5, "optB88-vdW": 349.3, "RPBE": 328.4}, "PBE0-D3(BJ)_entropy_at_298_K_and_1_bar_J_per_mol_K": 120}, "ceiling_on_the_forward_rate_at_300_°C": {"log10_per_s_in_100_Pa_of_N2": {"ωB97M-V": -18.0, "PBE0-D3(BJ)": -16.0, "r²SCAN-D4": -16.0, "ωB97M(2)": -18.1, "CCSD(T)": -18.1}, "in_ωB97M-V": {"at_high_pressure": {"log10_per_s": -16.9, "Arrhenius_energy_kJ_per_mol": 372, "log10_of_the_prefactor_per_s": 16.9}, "log10_of_the_share_of_10_Pa_of_this_reactant_that_this_step_alone_would_split_at_equilibrium": -11.7}}}, {"reaction": "SiHBr3 → SiHBr2 + Br", "how": "a covalent bond breaks", "products_less_the_molecule": {"enthalpy_at_298_K_kJ_per_mol": {"ωB97M-V": 373.8, "PBE0-D3(BJ)": 368.0, "r²SCAN-D4": 365.9, "ωB97M(2)": 381.1, "CCSD(T)": 377.4}, "agreement": "They agree on its sign, and span 15 kJ/mol, or 4% of ωB97M-V's.", "the_same_in_plane_waves": {"rev-vdW-DF2": 360.4, "r²SCAN+rVV10": 368.8, "optB88-vdW": 356.8, "RPBE": 333.8}, "spin–orbit_shift_within_those_kJ_per_mol (only degenerate radicals' and atoms' first-order lowering)": -15.4, "PBE0-D3(BJ)_entropy_at_298_K_and_1_bar_J_per_mol_K": 147}, "ceiling_on_the_forward_rate_at_300_°C": {"log10_per_s_in_100_Pa_of_N2": {"ωB97M-V": -18.5, "PBE0-D3(BJ)": -18.0, "r²SCAN-D4": -17.8, "ωB97M(2)": -19.1, "CCSD(T)": -18.8}, "in_ωB97M-V": {"at_high_pressure": {"log10_per_s": -16.7, "Arrhenius_energy_kJ_per_mol": 373, "log10_of_the_prefactor_per_s": 17.3}, "log10_of_the_share_of_10_Pa_of_this_reactant_that_this_step_alone_would_split_at_equilibrium": -11.2}}}], "these_channels_together": {"conditions": "10 Pa of the vapour in 100 Pa of N2. In ωB97M-V at 300 °C the fastest is SiHBr3 → SiBr2 + HBr, which has the rate of its saddle. It's for single molecules, with no oligomer counted.", "fastest_of_them_at_300_°C": "the same in every method", "log10_of_the_forward_rate_per_s": {"100 °C": {"ωB97M-V": -22.7, "PBE0-D3(BJ)": -19.8, "r²SCAN-D4": -18.7, "ωB97M(2)": -23.4, "CCSD(T)": -22.4}, "200 °C": {"ωB97M-V": -15.0, "PBE0-D3(BJ)": -12.7, "r²SCAN-D4": -11.9, "ωB97M(2)": -15.5, "CCSD(T)": -14.8}, "300 °C": {"ωB97M-V": -10.0, "PBE0-D3(BJ)": -8.2, "r²SCAN-D4": -7.5, "ωB97M(2)": -10.4, "CCSD(T)": -9.8}, "400 °C": {"ωB97M-V": -6.6, "PBE0-D3(BJ)": -5.1, "r²SCAN-D4": -4.5, "ωB97M(2)": -6.9, "CCSD(T)": -6.4}}, "spread_across_methods_in_powers_of_ten": {"100 °C": 4.6, "200 °C": 3.6, "300 °C": 2.9, "400 °C": 2.4}, "°C_at_which_the_forward_rate_reaches_0.01_per_s": {"ωB97M-V": 615, "PBE0-D3(BJ)": 550, "r²SCAN-D4": 525, "ωB97M(2)": 630, "CCSD(T)": 610}, "°C_at_which_SiHBr3 → SiBr2 + HBr_alone_would_split_1%_of_10_Pa_of_its_reactant_at_equilibrium": {"ωB97M-V": 400, "PBE0-D3(BJ)": 440, "r²SCAN-D4": 455, "ωB97M(2)": 425, "CCSD(T)": 425}}, "species": [{"species": "SiHBr3", "spin_in_ωB97M-V": "singlet", "in_PBE0-D3(BJ)": {"bond_lengths_Å": {"Si–Br": [2.2], "Si–H": [1.47]}, "dipole_moment_D": 0.62, "highest_filled_level_eV": -8.55, "orbital_gap_eV": 7.35, "zero_point_energy_kJ_per_mol": 32.9, "entropy_at_298_K_J_per_mol_K": 348, "atoms_Å": "Br 0.000 0.000 0.000; Si -1.782 -0.767 1.029; H -1.557 -0.714 2.481; Br -2.153 -2.850 0.438; Br -3.524 0.475 0.530"}}, {"species": "Br", "spin_in_ωB97M-V": "doublet"}, {"species": "SiHBr2", "spin_in_ωB97M-V": "doublet", "in_PBE0-D3(BJ)": {"bond_lengths_Å": {"Si–Br": [2.21], "Si–H": [1.49]}, "atoms_Å": "Br 0.000 0.000 0.000; Si -1.022 -0.689 -1.837; H -1.131 -2.172 -1.766; Br -3.073 0.130 -1.963"}}, {"species": "SiBr3", "spin_in_ωB97M-V": "doublet", "in_PBE0-D3(BJ)": {"bond_lengths_Å": {"Si–Br": [2.21]}, "atoms_Å": "Br 0.000 0.000 0.000; Si -1.022 -0.839 -1.774; Br -1.176 -3.039 -1.588; Br -3.040 0.046 -1.972"}}, {"species": "H", "spin_in_ωB97M-V": "doublet"}, {"species": "HBr", "spin_in_ωB97M-V": "singlet", "in_PBE0-D3(BJ)": {"bond_lengths_Å": {"Br–H": [1.42]}, "atoms_Å": "Br 0.000 0.000 0.000; H 1.057 0.935 -0.142"}}, {"species": "SiBr2", "spin_in_ωB97M-V": "singlet", "in_PBE0-D3(BJ)": {"bond_lengths_Å": {"Si–Br": [2.25]}, "atoms_Å": "Br 0.000 0.000 0.000; Si 0.716 -1.198 -1.760; Br 0.025 -3.267 -1.229"}}], "relaxed_again_in_plane_waves": {"method": "From the same search, relaxed in rev-vdW-DF2 with the spin held, and with vibrations by finite differences. Its entropy is harmonic, at 1 bar, with softer modes raised to 50 cm⁻¹.", "species": [{"species": "SiHBr3", "in_rev-vdW-DF2": {"spin": "singlet", "entropy_at_298_K_J_per_mol_K": 353, "wavenumbers_cm⁻¹_(imaginary_as_negative)": "100 101 158 343 454 455 736 738 2211"}}]}, "run_times": ["search over shapes, conformers and spins, with the learned potential OrbMol-v2, 5 runs (2 to 5 atoms): 8 to 20 s each on 4 vCPUs (AMD EPYC, Intel Xeon).", "rev-vdW-DF2 relaxations and vibrations in plane waves, in the DFT code (5 atoms): 327 s on 8 vCPUs (AMD EPYC).", "single points in four functionals in plane waves, in the DFT code, 9 runs (1 to 5 atoms): 55 to 257 s each on 8 vCPUs (AMD EPYC).", "PBE0-D3(BJ) relaxations and vibrations, in the DFT code, 7 runs (1 to 5 atoms): 3 to 458 s each on 4 vCPUs (AMD EPYC).", "single points in four functionals, with PBE0's charges and bond orders, in the DFT code, 8 runs (1 to 5 atoms): 4 to 77 s each on 4 vCPUs (AMD EPYC).", "survey of the ways to fall apart, with the learned potential OrbMol-v2 (5 atoms): 32 s on 4 vCPUs (AMD EPYC).", "CCSD(T) in a triple-zeta basis, and MP2 in a quadruple-zeta one, in the DFT code, 5 runs (3 to 5 atoms): 6 to 152 s each on 8 vCPUs (AMD EPYC).", "CCSD(T) in a triple-zeta basis, and MP2 in a quadruple-zeta one, in the DFT code, 3 runs (1 to 2 atoms): 2 to 4 s each on 4 vCPUs (AMD EPYC).", "search for a saddle point, with the learned potential OrbMol-v2 (5 atoms): 42 s on 4 vCPUs (AMD EPYC).", "PBE0-D3(BJ) saddle search and vibrations, in the DFT code (5 atoms): 444 s on 4 vCPUs (AMD EPYC)."]}